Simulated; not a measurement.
{"formula": "TaVRu", "space_group": "I4mm", "property": "orbital make-up of the electronic states", "method": {"name": "r²SCAN, with Löwdin's projections of the states", "program": "our DFT code", "known_error": "In our tests on 61 crystals, our DFT code and VASP agreed within 0.05 eV on a centre and 1 point on a share nine times in ten, but another choice of orbitals often changes a share by 10 to 60% of itself, and typically moves a centre by 0.1 eV, or by 0.3 for an early metal's d and 0.7 for a metal's p."}, "notes": ["Our DFT code projects the states on free atoms' orbitals, made orthogonal by Löwdin's method, and our own script averages over energy, so counts and shares are approximate.", "A shell's centre is the mean energy of the middle 80% of its filled states, over all its element's atoms, and its marks are the means around their 10% and 90% points. Its count includes its share of the bonds, so a formally empty shell has one too.", "Energies are from the Fermi level, and states are counted down to −12 eV, or −17 for Ta 5d and V 3d. A shell may have gaps between its marks, so its centre is a mean and needn't be a level. Weight in a distant band can pull a mark far out, and the centre too.", "Densities of states are of both spins, and are converged to about 5%, except beside narrow peaks and in dips. Those at the Fermi level are averaged over about 0.1 eV, so beside a steep edge they take in its tail.", "The rest of the states lies in shells that aren't named, such as most elements' outer s, or in no orbital, as between the atoms. Most metals' empty p shells aren't projected on, so their neighbours' counts and shares take in part of that weight.", "These states are calculated without spin–orbit coupling, which would split Ta 5d."], "caution": "The crystal's structure or ground state is in some doubt; see the notes after the results.", "values": {"filled_shells": {"Ta 5d": {"electrons_per_atom": 3.9, "centre_eV": -2.95, "lower_mark_eV": -5.0, "upper_mark_eV": -1.0}, "V 3d": {"electrons_per_atom": 3.8, "centre_eV": -2.22, "lower_mark_eV": -4.5, "upper_mark_eV": -0.5}, "Ru 4d": {"electrons_per_atom": 7.3, "centre_eV": -3.49, "lower_mark_eV": -5.1, "upper_mark_eV": -1.8}}, "states_at_the_fermi_level_per_eV_per_atom": 0.63, "mean_states_per_eV_per_atom_in_ranges_from_the_fermi_level": {"−1.5 to 0 eV": 0.6, "−0.3 to 0 eV": 0.55, "0 to 0.3 eV": 0.84, "0 to 1.5 eV": 1.42}, "shares_at_the_fermi_level_percent": {"V 3d": 52, "Ta 5d": 24, "Ru 4d": 17, "the rest": 7}, "states_at_the_fermi_level_per_eV_per_atom_of_its_element": {"Ta 5d": 0.45, "V 3d": 0.99, "Ru 4d": 0.32}}, "structure": {"cell": {"a": 3.084, "c": 9.398}, "sites": [["Ta", "2a", 0, 0, 0], ["V", "2a", 0, 0, 0.3312], ["Ru", "2a", 0, 0, 0.6714]], "relaxed_in": "r²SCAN", "starting_structure": "a calculated one from the Alexandria database"}, "ground_state": {"method": "r²SCAN", "program": "our DFT code", "energy_above_hull_meV_per_atom": 56, "magnetic_order": "antiferromagnetic", "kind_of_order_is_decided_in_this_method": false}, "notes_on_the_results": {"notes": ["Within 1.5 eV of the Fermi level the density of states, per eV and atom and averaged over about 0.1 eV, is highest (2.20) at +1.10 eV. It stays above half of that from +0.28 to +1.38 eV. Within 1.5 eV of the Fermi level it is lowest (0.43) at −0.65 eV.", "The remaining notes are on the crystal's structure and ground state.", "The magnetic order is undecided, since the lowest states are too close to rank with confidence. DFT often gives a metal weak moments that the real one lacks, so this one's may not be real."]}, "run_times": {"this_property": ["Our DFT code, r²SCAN single point with density of states (6 atoms, 576 k-points, 3,087-point k-mesh for the density of states, spin-polarised): 29 s on 16 vCPUs (AMD EPYC)."]}}